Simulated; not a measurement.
{"formula": "Sr9In3O2", "space_group": "P-3m1", "property": "surface energy and work function", "of": {"face": "(1 0 -1 1)", "terminations": ["Sr, with SrIn3 at 0.13 Å beneath it as cut", "Sr6O2, with Sr at 2.51 Å beneath it as cut"]}, "method": {"name": "r²SCAN on a slab", "program": "dft", "known_error": "In our r²SCAN tests on four faces of Fe and Ni, work functions were 0.25 to 1.0 eV too low, and Fe's mean surface energy matched measurement; other magnets' are untested."}, "notes": ["The slab was started in the crystal's magnetic order, and no other was tried at the face.", "The surface stress is rough: in our test on one face of a metal, it went from 0.8 to 1.9 N/m with the mesh and the thickness.", "The cut breaks 14.3 Sr–In (3.71 to 3.76 Å) and 2.4 Sr–O (2.52 to 2.63 Å) bonds per nm², for the two new faces together.", "The slab's two sides differ, so its energy and stress are their means, and any pair of numbers is in the order of the terminations.", "The slab is bare and stoichiometric. A learned potential (PET-OMat) chose its cut and starting positions, from which r²SCAN relaxed it, with its middle held. A reconstruction may have been missed, and no other thickness was tried.", "The remaining notes are on the crystal's structure and ground state.", "r²SCAN can give a metal moments that are too large, or that the real one lacks, and can choose the wrong order."], "values": {"mean_surface_energy_J_per_m2": 0.54, "work_function_eV": [2.73, 2.78], "mean_tensile_surface_stress_averaged_over_directions_N_per_m": 0.5, "outer_atoms_move_out_from_slab_middle_A": [{"Sr": 0.3}, {"Sr": -0.02, "O": -0.16}]}, "structure": {"cell": {"a": 7.467, "c": 9.16}, "sites": [["Sr", "3e", 0.5, 0, 0], ["Sr", "6i", 0.1735, 0.8265, 0.3228], ["In", "1a", 0, 0, 0], ["In", "2d", "1/3", "2/3", 0.6641], ["O", "2d", "1/3", "2/3", 0.1649]], "relaxed_in": "r²SCAN", "starting_structure": "a calculated one from the Alexandria database", "slab": {"atoms": 56, "thickness_A": 10.6, "surface_cell": {"a": 7.47, "b": 22.43, "gamma": 90.0}}}, "ground_state": {"method": "r²SCAN", "program": "dft", "energy_above_hull_meV_per_atom": 29, "magnetic_order": "antiferromagnetic"}, "run_times": {"this_property": ["The learned potential PET-OMat, first guess at the structure, which DFT may not use (28 atoms): 8 s on 4 vCPUs (AMD EPYC).", "The learned potential PET-OMat, screening and relaxations of candidate slabs, 4 runs: from 92 s (at most 96 atoms, 1 face) to 6.3 min (at most 96 atoms, 10 faces) on 16 vCPUs (AMD EPYC), summing to 14 min.", "r²SCAN relaxation in a fixed cell, 3 runs (spin-polarised, cell with vacuum): from 2.2 min (28 atoms, 25 k-points, 4 steps) to 8.2 min (56 atoms, 10 k-points, 4 steps) on 16 vCPUs (Intel Xeon), summing to 17 min.", "r²SCAN single point, 4 runs (spin-polarised): from 2.7 min (28 atoms, 64 k-points, cell with vacuum) to 11 min (56 atoms, 24 k-points, cell with vacuum) on 16 vCPUs (Intel Xeon), summing to 29 min.", "r²SCAN single point, 2 runs (28 atoms, spin-polarised): 5 s (256 k-points) and 11 s (264 k-points) on one H100 GPU.", "Together these used 16 vCPU-hours and 16 s of an H100.", "These runs were for 3 cuts of its faces together."]}}